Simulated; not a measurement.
{"formula": "Nb2RhIrGe2", "space_group": "Pm", "property": "Bader charges", "method": {"name": "r²SCAN, with Bader's analysis of the density", "program": "our DFT code", "known_error": "In our tests on over 100 crystals, our DFT code's and VASP's mean charges of an element differed by 0.01 e in the median, and by about 0.3 e at most, in perchlorates, where our DFT code's match a calculation with all the electrons."}, "notes": ["Sites are numbered by element in the order of the structure's list, and are given only where an element's atoms differ by 0.05 e or more.", "A Bader charge is not an oxidation state: in a salt it's usually smaller, and in an alloy it also counts how the atoms share the space.", "Our own script averages the atoms' charges, and gives any maximum of the density on a bond between two like atoms of a non-metal or metalloid to those atoms.", "The values leave out spin–orbit coupling.", "The remaining notes are on the crystal's structure and ground state.", "In an intermetallic compound, boride, carbide or silicide of a transition metal, the gap in r²SCAN can be too wide as well as too narrow."], "values": {"mean_charges_e": {"Nb": 1.45, "Rh": -1.2, "Ir": -1.52, "Ge": -0.1}, "charges_of_unlike_sites_e": {"Nb1": 1.41, "Nb2": 1.45, "Nb3": 1.47, "Nb4": 1.47, "Nb5": 1.45, "Nb6": 1.47, "Nb7": 1.43, "Nb8": 1.45, "Ge1": -0.03, "Ge2": -0.18, "Ge3": -0.08, "Ge4": -0.1, "Ge5": -0.16, "Ge6": -0.1, "Ge7": 0.05, "Ge8": -0.17}, "mean_basin_volumes_Å3": {"Nb": 14.3, "Rh": 19.8, "Ir": 22.5, "Ge": 17.6}}, "structure": {"cell": {"a": 7.304, "b": 4.217, "c": 13.985, "beta": 100.03}, "sites": [["Nb", "1a", 0, 0, 0], ["Nb", "1a", 0.2487, 0, 0.7499], ["Nb", "1a", 0.4988, 0, 0.5003], ["Nb", "1a", 0.7496, 0, 0.2488], ["Nb", "1b", 0.0014, 0.5, 0.5005], ["Nb", "1b", 0.2494, 0.5, 0.2487], ["Nb", "1b", 0.5001, 0.5, 0.0007], ["Nb", "1b", 0.7515, 0.5, 0.7508], ["Rh", "1a", 0.1872, 0, 0.5628], ["Rh", "1a", 0.6876, 0, 0.0617], ["Rh", "1a", 0.9376, 0, 0.8131], ["Rh", "1b", 0.1868, 0.5, 0.0617], ["Ir", "1a", 0.4374, 0, 0.3122], ["Ir", "1b", 0.4376, 0.5, 0.813], ["Ir", "1b", 0.688, 0.5, 0.5628], ["Ir", "1b", 0.9373, 0.5, 0.3124], ["Ge", "1a", 0.1252, 0, 0.3756], ["Ge", "1a", 0.3744, 0, 0.1236], ["Ge", "1a", 0.6265, 0, 0.8756], ["Ge", "1a", 0.8766, 0, 0.626], ["Ge", "1b", 0.1237, 0.5, 0.8753], ["Ge", "1b", 0.3736, 0.5, 0.625], ["Ge", "1b", 0.6249, 0.5, 0.375], ["Ge", "1b", 0.8745, 0.5, 0.1236]], "relaxed_in": "r²SCAN", "starting_structure": "a calculated one from the Open Quantum Materials Database"}, "ground_state": {"method": "r²SCAN", "program": "our DFT code", "energy_above_hull_meV_per_atom": 3, "magnetic_order": "none"}, "run_times": {"this_property": ["Our DFT code, r²SCAN single point with Bader charges (24 atoms, 100 k-points): 1.9 min on 16 vCPUs (Intel Xeon)."]}}